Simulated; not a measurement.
{"formula": "ZrZnGa", "space_group": "P-6m2", "property": "plasma frequency and Fermi velocity", "method": {"name": "r²SCAN", "program": "The DFT code and BoltzTraP2 26.3.1", "known_error": "In our tests on 28 metals, its plasma frequencies missed the measured ones by 13% in the median and were mostly too high, most of all in the magnets Fe and FeSn, at 1.7 and 2.6 times the measured."}, "notes": ["BoltzTraP2 interpolated the bands from 330 irreducible k-points. The sums over the Fermi surface are at 300 K, without spin–orbit coupling. The plasma frequency is Drude's, unscreened. All electrons are taken to have one mean free path λ, which isn't calculated. Correlations that make electrons heavier are left out."], "caution": "The crystal's structure or ground state is in some doubt; see the notes after the results.", "values": {"plasma_frequency_eV": 3.96, "rms_fermi_velocity_1e5_m_per_s": 5.26, "resistivity_times_mean_free_path_1e-16_ohm_m2": 17.5, "lowest_plasma_frequency_eV": 3.06, "highest_plasma_frequency_eV": 5.32, "resistivity_times_mean_free_path_along_best_axis_1e-16_ohm_m2": 10.6, "resistivity_times_mean_free_path_along_worst_axis_1e-16_ohm_m2": 25.9}, "structure": {"cell": {"a": 4.254, "c": 3.266}, "sites": [["Zr", "1a", 0, 0, 0], ["Zn", "1d", "1/3", "2/3", 0.5], ["Ga", "1f", "2/3", "1/3", 0.5]], "relaxed_in": "r²SCAN", "starting_structure": "a calculated one from the Alexandria database"}, "ground_state": {"method": "r²SCAN", "program": "dft", "energy_above_hull_meV_per_atom": 11, "magnetic_order": "none"}, "notes_on_the_results": {"notes": ["The plasma frequency is 3.06 eV in the ab plane and 5.32 along c, with a root mean square of 3.96. On their own k-mesh, these sums have 0.37 states per eV and atom at the Fermi level.", "The resistivity times λ is 25.9 × 10⁻¹⁶ Ω m² in the ab plane and 10.6 along c, with a harmonic mean of 17.5.", "The remaining notes are on the crystal's structure and ground state.", "The crystal lies 11 meV per atom above another structure of this formula, one built by analogy with a form of NpZnGa, in space group Pnma."]}, "run_times": {"this_property": ["r²SCAN single point with band energies, 3 runs (3 atoms, 972 k-points): from 10 s (bands at 128 k-points) to 12 s (bands at 320 k-points) on 4 vCPUs (AMD EPYC), summing to 33 s.", "BoltzTraP2, band interpolation and Boltzmann transport, 2 runs (3 atoms, 4 bands): 6 s (128 irreducible k-points) and 6 s (330 irreducible k-points) on 4 vCPUs (Intel Xeon).", "Together these used 3.0 vCPU-minutes."]}}